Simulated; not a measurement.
{"formula": "LaAcCuS4", "space_group": "P2_1/m", "property": "relaxed structure and formation energy", "method": {"name": "r²SCAN", "program": "dft", "known_error": "On compounds other than oxides and halides in our tests, it missed measured formation enthalpies by 0.06 eV per atom and volumes by 1.6% on average."}, "notes": ["A learned potential took the relaxation's first steps, and DFT finished it. No distortion of lower symmetry was looked for, except any that an order of spins or orbitals brings, so the crystal may be unstable against one.", "The values with spin–orbit coupling rest on a further run, with no atom moved. All the others leave it out.", "The hull is built from a list of measured and predicted phases of these elements, in the same method. Most of those were relaxed by a learned potential and then loosely by DFT, which in a few left the potential's cell as it was.", "In our tests the cohesive energies of 22 transition metals missed by 0.4 eV per atom on average, and a compound carries its elements' errors in proportion.", "The states at the Fermi level are averaged over about 0.1 eV.", "A label such as S1 counts that element's sites, in the structure's order.", "Our list of phases has no other structure of this formula, so none was compared.", "Actinium has no stable isotope, so this crystal is radioactive."], "values": {"formation_energy_eV_per_atom": -1.894, "energy_above_hull_meV_per_atom": 12, "cohesive_energy_eV_per_atom": 5.2, "band_gap_eV": 0.0, "states_at_fermi_level_per_eV_per_atom": 0.09, "unenhanced_sommerfeld_coefficient_mJ_per_K2_per_mol_of_atoms": 0.22, "density_g_per_cm3": 5.75, "volume_Å3_per_atom": 23.03, "magnetic_order": "none", "formation_energy_with_spin_orbit_eV_per_atom": -1.891, "band_gap_with_spin_orbit_eV": 0.0, "states_at_fermi_level_with_spin_orbit_per_eV_per_atom": 0.09, "dimensions_of_bonding": 3, "is_polar": false, "nearest_neighbours_Å": {"Cu–S": 2.25, "La–S": 2.87, "Ac–S": 2.98}, "neighbours": {"La": "8 S at 2.87 to 3.11 Å and 1 Cu at 3.29 Å", "Cu": "4 S (2 at 2.25, 1 at 2.29 and 1 at 2.32 Å) and 1 La at 3.29 Å [CuS₄, with angles of 86, 112 and 118°]", "Ac": "8 S at 2.98 to 3.14 Å", "S1": "1 Cu at 2.29 Å, 3 La (1 at 2.89 and 2 at 3.11 Å) and 1 Ac at 3.00 Å", "S2": "1 Cu at 2.32 Å, 1 La at 2.87 Å and 3 Ac (1 at 2.98 and 2 at 3.10 Å)", "S3": "1 Cu at 2.25 Å, 2 La at 3.05 and 3.06 Å and 2 Ac at 3.13 and 3.14 Å"}, "shortest_distances_of_other_pairs_Å": {"Cu–Ac": 3.61}, "lowest_mixture_of_other_formulas": [{"formula": "LaCuS2", "space_group": "Pnma", "share_of_atoms": 0.571, "formation_energy_eV_per_atom": -1.706, "structure_is_from": "our own calculations"}, {"formula": "AcS2", "space_group": "Pnma", "share_of_atoms": 0.429, "formation_energy_eV_per_atom": -2.175, "structure_is_by_analogy": true}], "energy_above_that_mixture_meV_per_atom": 12}, "structure": {"cell": {"a": 6.882, "b": 5.849, "c": 8.396, "beta": 107.46}, "sites": [["La", "2e", 0.2428, 0.25, 0.4387], ["Cu", "2e", 0.741, 0.25, 0.3132], ["Ac", "2e", 0.2269, 0.25, 0.9304], ["S", "2e", 0.9186, 0.25, 0.5912], ["S", "2e", 0.9273, 0.25, 0.1239], ["S", "4f", 0.4901, 0.5115, 0.2492]], "relaxed_in": "r²SCAN", "before_relaxation": {"source": "a calculated one from the Alexandria database", "space_group": "P2_1/m", "cell": {"a": 6.901, "b": 5.831, "c": 8.398, "beta": 107.43}, "sites": [["La", "2e", 0.242, 0.25, 0.4387], ["Cu", "2e", 0.7438, 0.25, 0.3134], ["Ac", "2e", 0.2274, 0.25, 0.9303], ["S", "2e", 0.92, 0.25, 0.5926], ["S", "2e", 0.9293, 0.25, 0.1232], ["S", "4f", 0.4888, 0.5117, 0.249]]}}, "notes_on_the_results": {"notes": ["Through its 8 S, La shares faces with 2 Ac, edges with 4 La, 4 Cu and 2 Ac, and corners with 2 La and 4 Ac. Through its 4 S, Cu shares edges with 4 La and 3 Ac, and corners with 2 Ac. Through its 8 S, Ac shares faces with 2 La, edges with 2 La, 3 Cu and 4 Ac, and corners with 4 La, 2 Cu and 2 Ac.", "The formation energy is relative to double hcp La, fcc Cu, fcc Ac and orthorhombic S₈.", "No lower state came from starting with parallel spins."]}, "run_times": {"relaxation_and_ground_state": ["The learned potential PET-MAD, first guess at the structure, which DFT may not use (14 atoms): 10 s on 4 vCPUs (AMD EPYC).", "r²SCAN single point, 2 runs (14 atoms): 48 s (100 k-points, light settings) and 81 s (36 k-points, spin-polarised) on 4 vCPUs (Intel Xeon).", "r²SCAN single point, 3 runs (14 atoms): from 41 s (100 k-points, spin-polarised, light settings) to 52 s (294 k-points) on 16 vCPUs (Intel Xeon), summing to 2.2 min.", "r²SCAN relaxation, 2 runs (14 atoms): 39 s (120 k-points, 7 steps) and 49 s (294 k-points, 5 steps) on 16 vCPUs (AMD EPYC).", "r²SCAN single point with band energies (14 atoms, 150 k-points, bands at 216 k-points): 45 s on 16 vCPUs (Intel Xeon).", "r²SCAN single point with density of states (14 atoms, 80 k-points, 640-point k-mesh for the density of states): 14 s on 16 vCPUs (AMD EPYC).", "r²SCAN+SOC single point with density of states (14 atoms, 80 k-points, 640-point k-mesh for the density of states): 12 min on 16 vCPUs (Intel Xeon).", "Together these used 4.6 vCPU-hours."]}}